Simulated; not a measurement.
{"formula": "MoCoGe", "space_group": "Pnma", "property": "Bader charges", "method": {"name": "r²SCAN, with Bader's analysis of the density", "program": "our DFT code", "known_error": "In our tests on over 100 crystals, our DFT code's and VASP's mean charges of an element differed by 0.01 e in the median, and by about 0.3 e at most, in perchlorates, where our DFT code's match a calculation with all the electrons."}, "notes": ["A Bader charge is not an oxidation state: in a salt it's usually smaller, and in an alloy it also counts how the atoms share the space.", "Our own script averages the atoms' charges, and gives any maximum of the density on a bond between two like atoms of a non-metal or metalloid to those atoms.", "Electrons between the atoms, as in an electride, count as an atom's unless the density has a maximum there.", "The remaining notes are on the crystal's structure and ground state.", "r²SCAN puts the magnetic metals Cr, Fe and Co too low in energy beside many of their compounds, so one that has been made can seem unstable, most of all where that element is among its competing phases.", "r²SCAN can give a metal moments that are too large, or that the real one lacks, and can choose the wrong order."], "values": {"mean_charges_e": {"Mo": 0.66, "Co": -0.25, "Ge": -0.41}, "mean_basin_volumes_Å3": {"Mo": 14.6, "Co": 11.4, "Ge": 13.8}}, "structure": {"cell": {"a": 6.054, "b": 3.771, "c": 6.978}, "sites": [["Mo", "4c", 0.0218, 0.25, 0.1849], ["Co", "4c", 0.1439, 0.25, 0.561], ["Ge", "4c", 0.2653, 0.25, 0.8819]], "relaxed_in": "r²SCAN", "starting_structure": "a calculated one from the Open Quantum Materials Database"}, "ground_state": {"method": "r²SCAN", "program": "our DFT code", "energy_above_hull_meV_per_atom": 50, "magnetic_order": "ferromagnetic"}, "run_times": {"this_property": ["Our DFT code, r²SCAN single point with Bader charges (12 atoms, 540 k-points, spin-polarised): 56 s on 16 vCPUs (AMD EPYC)."]}}